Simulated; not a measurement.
{"reaction": "SiCl4 → SiCl3 + Cl", "what": "Loss of Cl from silicon tetrachloride as a radical, in the gas", "about": "Each species is calculated as one uncharged molecule in vacuum, in its lowest form found, whatever its form in a real solid, liquid or vapour. Molecules are chosen to fill series, and some have never been made.", "series": ["Loss of Cl from MCl4 as a radical, in the gas", "Loss of X from SiCl3X as a radical, in the gas", "Loss of X from SiX4 as a radical, in the gas", "Loss of Cl from SiCl3Z as a radical, in the gas", "Loss of Cl from SiClZ3 as a radical, in the gas", "Loss of Cl from SiClₙMe₄₋ₙ as a radical, in the gas", "Loss of Cl from SiClₙ(OH)₄₋ₙ as a radical, in the gas", "Loss of Cl from SiClₙF₄₋ₙ as a radical, in the gas", "Loss of Cl from SiClₙ(OMe)₄₋ₙ as a radical, in the gas", "Loss of Cl from SiClₙ(NH2)₄₋ₙ as a radical, in the gas", "Loss of Cl from SiClₙ(NMe2)₄₋ₙ as a radical, in the gas", "Loss of Cl from SiClₙ(OiPr)₄₋ₙ as a radical, in the gas", "Loss of Cl from SiClₙH₄₋ₙ as a radical, in the gas", "Loss of Cl from SiClₙ as a radical, in the gas"], "method": {"program": "The DFT code, in Gaussian basis sets, with all electrons and scalar relativity (X2C).", "structures": "Shapes, conformers and spins were searched with the learned potential OrbMol-v2. The lowest few of each spin were then relaxed in PBE0-D3(BJ), which also gave the harmonic vibrations. That used x2c-TZVPPall on C and H, and the energies' basis on other atoms.", "energies": "Single points on those structures, each with a search for lower electronic states, in x2c-TZVPPall (quadruple zeta from K on) with added diffuse functions, and with no counterpoise correction. Open shells are unrestricted, and so is a singlet where that lowers it. Each species has the spin that is lowest in ωB97M-V, which is the main method. ωB97M(2) is a double hybrid.", "CCSD(T)": "On restricted Hartree–Fock orbitals, in x2c-TZVPPall, plus MP2's change on going to x2c-QZVPPall with added diffuse functions. Hf to Hg instead have cc-pwCVTZ-PP and cc-pwCVQZ-PP, with core potentials. The valence is correlated, with any shells just under it, and the rest is frozen. It isn't extrapolated to a complete basis.", "thermal_terms": "An ideal gas at 1 bar, of rigid rotors with PBE0-D3(BJ)'s unscaled harmonic vibrations. The entropy of modes under about 100 cm⁻¹ is damped by Grimme's formula. Only one conformer counts, so entropies and free energies of floppy molecules are rough. All the methods share these terms, and the spin–orbit shift.", "charges_and_bond_orders": "Intrinsic charges and spin populations come from the DFT code's own form of intrinsic atomic orbitals, and bond orders are Wiberg–Mayer indices in similar orbitals.", "spin_orbit_coupling": "Only degenerate radicals' first-order lowering is counted, from their PBE0 orbitals, or for a free atom from the DFT code's built-in PBE atom."}, "check_against_measurements": "On 36 measured main-group bond enthalpies (nearly all to H, halogens or alkyls, and none of them to Ga or In), ωB97M-V is off by a mean of 10 kJ/mol (3.1%), and passes the marks that were set beforehand. Its changes between like molecules are 18% off, and 40 of the 40 clear ones have the right sign. The other methods' mean errors are PBE0-D3(BJ) 4.7% on 39, r²SCAN-D4 5.4% on 39, ωB97M(2) 3.3%, CCSD(T) 3.3% on 38. Cases that the two ωB97M functionals were probably fitted to don't count for those.", "check_of_the_search": "Of 139 random reactions that were searched again, with 2.5 times the effort and other random starts, 0 of 263 species and 2 of 32 saddles came out over 4 kJ/mol lower. The largest fall in a barrier was 41 kJ/mol (13%). The reaction enthalpies moved by a mean of 0.1 kJ/mol (0.04%). That leaves out 1 whose repeat hadn't ended.", "products_less_reactants": {"enthalpy_at_298_K_kJ_per_mol": {"ωB97M-V": 462.3, "PBE0-D3(BJ)": 443.7, "r²SCAN-D4": 441.7, "ωB97M(2)": 458.3, "CCSD(T)": 452.2}, "agreement": "The 5 values agree on its sign. They span 21 kJ/mol, or 4% of ωB97M-V's.", "its_parts_kJ_per_mol": {"ωB97M-V electronic energy": 469.2, "spin–orbit shift": -3.7, "PBE0-D3(BJ) zero-point energy": -6.0, "heating to 298 K": 2.8}, "PBE0-D3(BJ)_entropy_at_298_K_J_per_mol_K": 153, "ωB97M-V_Gibbs_energy_at_1_bar_kJ_per_mol": {"298 K": 417, "500 K": 385, "700 K": 354}, "D3(BJ)_dispersion's_part_of_PBE0's_value_kJ_per_mol": 7.0}, "the_broken_bond_in_PBE0-D3(BJ)": {"ligand": "Cl", "distances_Å": {"Si–Cl": 2.022}, "bond_order": 0.91, "relaxed_force_constant_N_per_m": 307, "ligand's_intrinsic_charge_e": -0.28, "ligand's_Bader_charge_e": -0.74, "electronic_energy_to_part_the_unrelaxed_fragments_kJ_per_mol": 450, "their_relaxation_afterwards_kJ_per_mol": {"the rest": -1, "the ligand": 0}}, "ceilings_on_the_rate": {"method": "A rough ceiling, as no path was searched: the equilibrium constant, times the rate at which the two products would rejoin if every collision of hard spheres 5 Å across did so, and at most kT/h. A barrier to rejoining, a change of spin or the need to line up makes the real rate lower, perhaps by powers of ten. It's the forward rate alone, in the high-pressure limit, so a small molecule at a reactor's pressure can be far slower, and a surface far faster. The rates aren't checked against measurements, and an error of 10 kJ/mol changes one 8-fold at 300 °C. The methods share their entropies, whose error can be tenfold too, and isn't in the spread.", "200 °C": {"log10_of_the_rate_per_s": {"ωB97M-V": -33.1, "PBE0-D3(BJ)": -31.1, "r²SCAN-D4": -30.9, "ωB97M(2)": -32.7, "CCSD(T)": -32.0}, "spread_across_methods_in_powers_of_ten": 2.3, "in_ωB97M-V": {"set_by": "the products' parting", "ΔH_kJ_per_mol": 463, "log10_of_the_prefactor_of_exp(−ΔH/RT)_per_s": 17.9}}, "300 °C": {"log10_of_the_rate_per_s": {"ωB97M-V": -24.3, "PBE0-D3(BJ)": -22.6, "r²SCAN-D4": -22.4, "ωB97M(2)": -23.9, "CCSD(T)": -23.3}, "spread_across_methods_in_powers_of_ten": 1.9, "in_ωB97M-V": {"set_by": "the products' parting", "ΔH_kJ_per_mol": 463, "log10_of_the_prefactor_of_exp(−ΔH/RT)_per_s": 17.9}}, "400 °C": {"log10_of_the_rate_per_s": {"ωB97M-V": -18.0, "PBE0-D3(BJ)": -16.6, "r²SCAN-D4": -16.4, "ωB97M(2)": -17.7, "CCSD(T)": -17.2}, "spread_across_methods_in_powers_of_ten": 1.6, "in_ωB97M-V": {"set_by": "the products' parting", "ΔH_kJ_per_mol": 462, "log10_of_the_prefactor_of_exp(−ΔH/RT)_per_s": 17.9}}}, "species": [{"species": "SiCl4", "name": "silicon tetrachloride", "formula": "Cl4Si", "spin": "singlet", "starts_relaxed": {"by the learned potential": 16, "by DFT, until clearly higher": 3}, "in_PBE0-D3(BJ)": {"bonds_to_the_centre": [{"ligand": "Cl", "count": 4, "distances_Å": {"Si–Cl": 2.022}, "bond_order": 0.91, "relaxed_force_constant_N_per_m": 307, "ligand's_intrinsic_charge_e": -0.28}], "angles_degrees": {"Cl–Si–Cl": [109, 110]}, "centre's_charge_e": {"intrinsic": 1.13, "Bader": 2.96}, "dipole_moment_D": 0.0, "highest_filled_level_eV": -9.56, "orbital_gap_eV": 8.68, "zero_point_energy_kJ_per_mol": 19.2, "entropy_at_298_K_J_per_mol_K": 332, "strongest_harmonic_infrared_bands_[cm⁻¹,km/mol]": [[216, 16], [619, 517]], "atoms_Å": "Si 0.000 0.000 0.000; Cl 1.470 -1.113 -0.829; Cl 0.622 1.916 0.169; Cl -0.445 -0.730 1.832; Cl -1.647 -0.074 -1.170"}}, {"species": "SiCl3", "name": "silicon trichloride", "formula": "Cl3Si", "spin": "doublet", "⟨S²⟩_in_ωB97M-V": 0.752, "starts_relaxed": {"by the learned potential": 16, "by DFT, until clearly higher": 3}, "in_PBE0-D3(BJ)": {"bonds_to_the_centre": [{"ligand": "Cl", "count": 3, "distances_Å": {"Si–Cl": 2.043}, "bond_order": 0.97, "relaxed_force_constant_N_per_m": 277, "ligand's_intrinsic_charge_e": -0.28}], "angles_degrees": {"Cl–Si–Cl": [109]}, "centre's_charge_e": {"intrinsic": 0.83, "Bader": 2.2}, "centre's_intrinsic_spin_population": 0.73, "dipole_moment_D": 0.56, "highest_filled_level_eV": -7.11, "orbital_gap_eV": 3.62, "zero_point_energy_kJ_per_mol": 13.2, "entropy_at_298_K_J_per_mol_K": 320, "strongest_harmonic_infrared_bands_[cm⁻¹,km/mol]": [[162, 2], [237, 5], [470, 19], [586, 336]], "atoms_Å": "Si 0.000 0.000 0.000; Cl 1.492 -1.090 -0.872; Cl 0.584 1.951 0.158; Cl -0.384 -0.747 1.862"}}, {"species": "Cl", "name": "chlorine atom", "formula": "Cl", "smiles": "[Cl]", "spin": "doublet", "⟨S²⟩_in_ωB97M-V": 0.752}], "run_times": ["search over shapes, conformers and spins, with the learned potential OrbMol-v2, 2 runs (4 to 5 atoms): 11 to 17 s each on 4 vCPUs (AMD EPYC, Intel Xeon).", "PBE0-D3(BJ) relaxations and vibrations, in the DFT code, 3 runs (1 to 5 atoms): 5 to 87 s each on 4 vCPUs (AMD EPYC, Intel Xeon).", "single points in four functionals, with PBE0's charges and bond orders, in the DFT code, 3 runs (1 to 5 atoms): 7 to 20 s each on 4 vCPUs (AMD EPYC, Intel Xeon).", "CCSD(T) in a triple-zeta basis, and MP2 in a quadruple-zeta one, in the DFT code, 2 runs (4 to 5 atoms): 15 to 19 s each on 8 vCPUs (AMD EPYC).", "CCSD(T) in a triple-zeta basis, and MP2 in a quadruple-zeta one, in the DFT code (1 atoms): 4 s on 4 vCPUs (AMD EPYC).", "PBE0-D3(BJ) single points of the two unrelaxed fragments, in the DFT code (4 atoms): 4 s on 4 vCPUs (AMD EPYC)."]}